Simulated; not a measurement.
{"formula": "Co2P", "space_group": "Pm", "property": "magnetic moments under pressure", "method": {"name": "r²SCAN, from cells of slightly less and more volume with the shape and atoms relaxed, at 0 K", "program": "dft", "known_error": "In our tests of r²SCAN on three strongly magnetic metals, the net moment's fall with pressure was within 12% of the measured one in two of them, but three times too small in YFe₂, and in 29 crystals whose d ln m/d ln V was 1 or more, another meta-GGA found no magnetic order in half, and typically differed by a factor of two in the rest."}, "notes": ["The remaining notes are on the crystal's structure and ground state.", "The crystal's structure is within 0.1 Å of space group P-6.", "r²SCAN puts the magnetic metals Cr, Fe and Co too low in energy beside many of their compounds, so one that has been made can seem unstable, most of all where that element is among its competing phases.", "A non-collinear magnetic order, of which none was calculated, may be lower.", "r²SCAN can give a metal moments that are too large, or that the real one lacks, and can choose the wrong order."], "caution": "The crystal's structure or ground state is in some doubt; see the notes after the results.", "structure": {"cell": {"a": 5.678, "b": 3.4, "c": 5.69, "beta": 119.65}, "sites": [["Co", "1a", 0, 0, 0], ["Co", "1a", 0.252, 0, 0.5182], ["Co", "1a", 0.5178, 0, 0.273], ["Co", "1b", 0.2833, 0.5, 0.8777], ["Co", "1b", 0.6391, 0.5, 0.6684], ["Co", "1b", 0.846, 0.5, 0.2411], ["P", "1a", 0.5895, 0, 0.9301], ["P", "1a", 0.9233, 0, 0.597], ["P", "1b", 0.2536, 0.5, 0.2601]], "relaxed_in": "r²SCAN", "starting_structure": "a calculated one from the Materials Project"}, "values": {"log_moment_slope_with_log_volume": 1.24, "hydrostatic_bulk_modulus_GPa": 222}, "ground_state": {"method": "r²SCAN", "program": "dft", "energy_above_hull_meV_per_atom": 59, "magnetic_order": "antiferromagnetic"}, "notes_on_the_results": {"notes": ["With 2% less and more volume (steps of 0.02 in ln V), and the shape and atoms relaxed, in the same magnetic order, the pressure changes by +4.66 and −4.21 GPa, which is a bulk modulus of 222 GPa. Each 1% of volume changes a by 0.29%, b by 0.41% and c by 0.30%, and the angles too.", "The integral of the spin density's size, which is 0.56 μB per atom, changes by −2.49% when squeezed and by +2.48% when stretched, so d ln m/d ln V is 1.24.", "The remaining notes are on the crystal's structure and ground state.", "The crystal's relaxation began in space group P-62m with 9 atoms in the primitive cell, and didn't keep that symmetry.", "The crystal lies 59 meV per atom above another structure of this formula, one built by analogy with a form of Rh₂P, in space group Fm-3m.", "Another structure of this formula, a measured one (COD 9009202) in space group Pnma, lies 9 meV per atom below the crystal.", "The ground state's bands, in r²SCAN, touch or overlap only slightly, and that functional can close a real gap."]}, "run_times": {"this_property": ["r²SCAN relaxation in a fixed cell, 9 runs (18 atoms, 480 k-points, spin-polarised): from 65 s (2 steps) to 4.7 min (4 steps) on 16 vCPUs, summing to 22 min."]}}